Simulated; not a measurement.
{"formula": "Mn3PdN", "space_group": "Pm-3m", "property": "surface energy and work function", "of": {"face": "(1 1 1)", "termination": "half a plane of N, with Mn3Pd at 1.15 Å beneath it as cut"}, "method": {"name": "r²SCAN on a slab", "program": "dft", "known_error": "In our r²SCAN tests on four faces of Fe and Ni, work functions were 0.25 to 1.0 eV too low, and Fe's mean surface energy matched measurement; other magnets' are untested."}, "notes": ["The slab was started in the crystal's magnetic order, and no other was tried at the face.", "The surface stress is rough: in our test on one face of a metal, it went from 0.8 to 1.9 N/m with the mesh and the thickness.", "The moments are sizes, for each element's outermost atoms, however deep those lie. Each is within a sphere whose radius is about 0.4 of its atom's shortest bond, so a change in that bond at the face changes the value by that alone.", "The cut leaves half of one plane on each side, and a face that ends in a whole plane can have very different values.", "The slab is bare and stoichiometric. A learned potential (PET-OMat) chose its cut and starting positions, from which r²SCAN relaxed it. A reconstruction may have been missed, and no other thickness was tried.", "The remaining notes are on the crystal's structure and ground state.", "r²SCAN can give a metal moments that are too large, or that the real one lacks, and can choose the wrong order.", "r²SCAN's large moments on Mn made several metals' volumes over 5% too large in our tests."], "caution": "The crystal's structure or ground state is in some doubt; see the notes after the results.", "structure": {"cell": {"a": 3.98}, "sites": [["Mn", "3c", 0, 0.5, 0.5], ["Pd", "1a", 0, 0, 0], ["N", "1b", 0.5, 0.5, 0.5]], "relaxed_in": "r²SCAN", "starting_structure": "a measured one from the Crystallography Open Database", "slab": {"atoms": 50, "thickness_A": 11.5, "surface_cell": {"a": 5.66, "b": 9.69, "gamma": 90.0}}}, "values": {"surface_energy_J_per_m2": 1.71, "work_function_eV": 4.76, "tensile_surface_stress_averaged_over_directions_N_per_m": 0.6, "outer_atoms_move_out_from_slab_middle_A": {"N": -0.24}, "moment_within_spheres_of_topmost_atoms_μB": {"Mn": {"least": 3.02, "greatest": 3.65}}, "their_moment_within_spheres_in_the_crystal_μB": {"Mn": 3.26}}, "ground_state": {"method": "r²SCAN", "program": "dft", "energy_above_hull_meV_per_atom": 0, "magnetic_order": "antiferromagnetic"}, "notes_on_the_results": {"notes": ["The cut breaks 21.9 Mn–Mn (2.77 to 2.84 Å), 21.9 Mn–Pd (2.77 to 2.84 Å) and 10.9 Mn–N (1.97 to 2.00 Å) bonds per nm², for the two new faces together.", "Another cut of this face gives 1.72 J/m², as the mean of its two sides.", "The remaining notes are on the crystal's structure and ground state.", "In its magnetic order, a distortion strains the crystal by up to 1.2% and shifts atoms by up to 0.05 Å, which is averaged out in the structure that is given."]}, "run_times": {"this_property": ["The learned potential PET-OMat, first guess at the structure, which DFT may not use (10 atoms): 10 s on 4 vCPUs (AMD EPYC).", "The learned potential PET-OMat, screening and relaxations of candidate slabs, 3 runs (at most 96 atoms): from 33 s (1 face) to 2.2 min (7 faces) on 16 vCPUs (AMD EPYC), summing to 3.5 min.", "r²SCAN relaxation in a fixed cell, 5 runs (spin-polarised, cell with vacuum, 5 steps): from 36 s (20 atoms, 81 k-points) to 3.7 min (50 atoms, 28 k-points) on 16 vCPUs (AMD EPYC), summing to 13 min.", "r²SCAN single point, 8 runs (spin-polarised): from 22 s (10 atoms, 1,764 k-points) to 4.6 min (50 atoms, 60 k-points, cell with vacuum) on 16 vCPUs (AMD EPYC), summing to 17 min.", "Together these used 8.9 vCPU-hours.", "These runs were for 5 cuts of its faces together."]}}